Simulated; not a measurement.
{"formula": "LiBi2RuO6", "space_group": "P2_1/c", "property": "Mössbauer parameters", "of": {"nucleus": "99Ru"}, "method": {"name": "r²SCAN", "program": "dft", "known_error": "In our tests its isomer shifts missed 11 measured ones by 0.06 mm/s on average, of a range of 1.9."}, "notes": ["The parameters are for atoms at rest. Velocities are for the γ ray of 89.4 keV. The coupling is eQVzz, for the excited level's tabulated quadrupole moment Q of +231 mb (Stone, IAEA, INDC(NDS)-0833, 2021).", "The hyperfine field rests on the calculated magnetic order, leaves out its orbital and dipolar parts, which can be as large, and isn't given as a value. In our tests on two oxides, with parallel spins, it was 0.9 and 2.9 times the measured one.", "The isomer shift is against Ru metal, from the density at the nucleus by a straight line that is fitted to the measured shifts of 11 sites. Four of those are complex ions, which we calculated in salts of our own choice. We haven't compared this nucleus's calculated couplings with measured ones.", "Spin–orbit coupling is left out, which can move the gradients at and beside Bi. In our tests it moved some heavy elements' by next to nothing, and Bi's in Bi₂Se₃ by over half.", "The gradients are those of the magnetic state, whose order, uneven filling of the orbitals or slight distortion can give a site a gradient or an asymmetry that the structure's symmetry forbids.", "The gradient at Ru depends on how its open d shell is filled, which spin–orbit coupling, left out here, can change. In our tests on four salts of Fe with nearly degenerate d orbitals, the splittings were mostly 1.6 to 3 times too large.", "The remaining notes are on the crystal's structure and ground state.", "With spin–orbit coupling a gap in r²SCAN is usually too narrow, so it needn't be nearer the real one than the gap without.", "The magnetic orders were compared without spin–orbit coupling, which is strong on Ru, and can change which is lowest.", "r²SCAN can choose the wrong magnetic order, or give one to a crystal that really has none."], "caution": "The crystal's structure or ground state is in some doubt; see the notes after the results.", "structure": {"cell": {"a": 5.414, "b": 5.851, "c": 9.384, "beta": 124.8}, "sites": [["Li", "2a", 0, 0, 0], ["Bi", "4e", 0.2338, 0.0633, 0.7413], ["Ru", "2d", 0.5, 0, 0.5], ["O", "4e", 0.154, 0.1714, 0.4613], ["O", "4e", 0.2666, 0.7192, 0.4404], ["O", "4e", 0.3648, 0.0423, 0.258]], "relaxed_in": "r²SCAN", "starting_structure": "a guess, made by putting other elements into another crystal's structure, and relaxing or resizing it with learned potentials"}, "values": {"sites": {"Ru": {"isomer_shift_mm_per_s": 0.02, "quadrupole_coupling_mm_per_s": -0.24, "Vzz_1e21_V_per_m2": -3.08, "asymmetry": 0.55, "Vzz_axis": "at 12° to its shortest bond (to O)", "contact_hyperfine_field_T": null}}}, "ground_state": {"method": "r²SCAN", "program": "dft", "energy_above_hull_meV_per_atom": 9, "magnetic_order": "antiferromagnetic"}, "notes_on_the_results": {"notes": ["At Ru the calculation gives a contact hyperfine field of size 44.1 T.", "By Löwdin's projections, Ru's d orbitals hold 6.03 electrons, and dxy + dx²−y² − (dxz + dyz)/2 − dz² is −0.02, with z along the axis of Vzz. These counts move charge from anions to cations, so they compare only between sites with like neighbours, and to about 0.03 electron. A positive imbalance makes Vzz more positive, but uneven p orbitals, which aren't counted, often outweigh it.", "The remaining notes are on the crystal's structure and ground state.", "Without a U, the gap in r²SCAN of a compound with moments on an open d shell can be several times too narrow."]}, "run_times": {"this_property": ["r²SCAN single point with electric field gradients (20 atoms, 160 k-points, spin-polarised): 84 s on 16 vCPUs (Intel Xeon).", "r²SCAN single point (20 atoms, 160 k-points, spin-polarised): 85 s on 16 vCPUs (Intel Xeon).", "Together these used 45 vCPU-minutes."]}}